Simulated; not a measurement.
{"subject": "A step of wet etching: the Si–N bond of Si(NHSiH₃)(OH)₂–NHSiH₃, attacked in water by F⁻, with 3 further water molecules", "context": "The cluster is a free molecule that stands for one site of silicon nitride, with no lattice to hold it. The etchant is met in ammonium fluoride and buffered HF. Clusters and etchants are crossed systematically, so this needn't be a workable etch, and one step's rate isn't a film's etch rate.", "cluster_smiles": "O[Si:1](O)(N[SiH3])[NH:2][SiH3]", "etchant_smiles": "[F-:3]", "numbered_atoms": "1 is the centre, 2 leaves it, and 3 or an atom like it attacks. Protons on N, O, S and halogens are free to move, so the names are of the starting forms.", "total_charge": -1, "method": {"search": "A learned potential (OrbMol-v2), with a correction for the solvent that we fitted to DFT, searched at random for the complexes, intermediates and saddles, with protons passing directly or by way of the other molecules. It kept only paths on which the named etchant breaks the named bond, though a water may bind the centre too, and which leave the cluster's other bonds whole. So an attack by another of the molecules, on another bond or on a capping group may be faster. Most of that search ran on a quicker network that we taught to copy the potential, which then refined the lowest. All structures are closed shells, so no path by way of radicals, or of the solid's own electrons and holes, was searched.", "structures_and_vibrations": "B3LYP-D4 in PySCF, in a C-PCM continuum of water with SMD's radii (but at least 2 Å for metals), then converged the lowest candidates, followed each saddle downhill to both its ends by relaxations in short steps, and gave the vibrations, by differences of its forces. Its basis is def2-SVP on H to F, and def2-TZVP on heavier atoms without the main groups' f functions, with diffuse functions on N, chalcogens and halogens. Every structure, vibration and energy here is from DFT or beyond. ", "energies": "Final energies are single points by PySCF, in the def2-TZVPD basis with density fitting, in SMD's continuum of water at 25 °C, with SMD18's radii for Br and I and at least 2 Å for each metal. Elements past Kr have def2's scalar-relativistic core potentials, and there is no other relativity, no spin–orbit coupling and no counterpoise correction. The second continuum is C-PCM, with 1.2 times the van der Waals radii (1.32 Å for H, and at least 2.4 Å for metals) and no surface tensions. The values in a vacuum are on the same structures. There most ions with two or more negative charges don't bind their last electrons, which only the basis holds in. CCSD(T) is a composite estimate of its basis limit in a vacuum, with ωB97M-V's solvation energy added: Hartree–Fock in quadruple zeta, MP2's correlation extrapolated from triple and quadruple zeta (both by PySCF), and Psi4's DLPNO-CCSD(T) less its local MP2 in triple zeta, with its normal cut-offs, but for a tight one on pairs and looser ones on triples. The bases are jun-cc-pV(n+d)Z for H, B to F and Al to Cl, cc-pwCVnZ for the d block, and aug-cc-pwCVnZ less its highest diffuse shell for the heavier p block, with core potentials from Cu on. The d block's outer cores and the heavier p block's d shells are correlated, and other cores are frozen. On 14 small reactions of ours, the local approximation was 0.014 eV (0.6% of their mean size) from canonical CCSD(T) on average, and at most 0.04 eV (3%), and bound every complex a little too weakly.", "charges_and_bond_orders": "Charges, Wiberg's bond orders (both in intrinsic atomic orbitals) and frontier levels are ωB97M-V's in SMD. Atoms are numbered by their lines in that point's own structure, and angles are in degrees.", "free_energies": "A free energy adds to each method's energy the zero-point and thermal terms of a rigid rotor and harmonic oscillator, with Grimme's free-rotor entropy for soft modes, at 1 mol/L. Each state is the lowest arrangement that was found for it, with no symmetry number or entropy of conformers, so values are for one bond. Changes of conformer and of hydrogen bonds, the moves of protons away from an intermediate's centre or within the reactants' and products' complexes, and a metal's uptake of water are all taken to be fast.", "barriers_and_rates": "The barrier is the largest rise in free energy along the path, from the separate reactants, their complex, or any intermediate that is reached before that rise's top. B3LYP-D4, with estimated thermal terms, judges which minima off the path are so reached. But where such a minimum seemed deep enough to raise the barrier, and its way in lay within about 30 kJ/mol of that top, ωB97M-V at 25 °C settles it for all methods. Every method's barrier is along the path that is lowest by ωB97M-V, which needn't be its own lowest. Rates are Eyring's, with no tunnelling or recrossing. The continuum is that of pure water at 25 °C at every temperature, which is a rough stand-in for a hot or concentrated bath, and its own entropy is counted in the energy. Bringing molecules together costs a gas's entropy here, so a barrier from the separate reactants probably grows too fast with temperature, by roughly 15 kJ/mol in 100 K, and these rates give no reliable activation energy."}, "known_errors": "These calculations missed their check against measurements, in every method. On 31 measured rates of molecules in water, ωB97M-V's barriers are 13 kJ/mol (17%) off on average, which is over a hundredfold in rate. It orders 49 of 53 clearly different pairs of molecules' rates rightly, but its differences are about as far off as the measured ones are large. Against 19 etch rates of Si, Ge and their compounds, each taken as one site's barrier, it's 27 kJ/mol (30%) off, and orders only 16 of 21 clear pairs rightly, so it doesn't predict selectivities. Its 22 activation energies are 30 kJ/mol (51%) too low on average. No molecule tested an oxidation, fluoride's attack on Si, or any bond of Si or Ge but Si–O, and nothing tested HfO₂, ZrO₂, a low-k film or any III–V compound but AlN. For Si–N bonds, ωB97M-V's barriers are 38 kJ/mol (40%) too low on average against six etch rates of silicon nitride, and they wrongly make it faster than silica in dilute HF. In our own tests, three new searches in place of the one, with an earlier and less thorough way of following them up, moved 102 barriers by 4 kJ/mol (6%) on average, 13 of them by over 10, and by at most 26. Converging and vibrating the structures again in a triple-zeta basis on every atom moved 21 smaller cases' barriers by 1.2 kJ/mol (1.4%) on average, and by at most 4. The forces leave out the grid's response. Adding it, on a finer grid, moved 34 structures' free energies by 0.3 kJ/mol on average (0.4% of a typical barrier), and by at most 3.", "separate_reactants": {"about": "The zero of every level is the cluster alone at 1 mol/L, and the etchant together with its waters at 1 mol/L, each in the continuum.", "cluster": {"centre": "Si2", "centre's_charge": 1.86, "centre's_neighbours": [{"atoms": "Si2–N6", "group": "NH(Si), which leaves", "length_ang": 1.708, "bond_order": 0.78, "charge": -1.21, "hydrogen_bonds_accepted": 0}, {"atoms": "Si2–O1", "group": "OH", "length_ang": 1.65, "bond_order": 0.75, "charge": -0.91, "hydrogen_bonds_accepted": 0, "angle_from_the_leaving_atom": 104}, {"atoms": "Si2–O3", "group": "OH", "length_ang": 1.652, "bond_order": 0.73, "charge": -0.91, "hydrogen_bonds_accepted": 0, "angle_from_the_leaving_atom": 115}, {"atoms": "Si2–N4", "group": "NH(Si)", "length_ang": 1.708, "bond_order": 0.77, "charge": -1.21, "hydrogen_bonds_accepted": 0, "angle_from_the_leaving_atom": 110}], "highest_filled_eV": -9.76, "lowest_empty_eV": 0.717}, "etchant_with_its_waters": {"molecules": "F⁻ + 3 H₂O", "highest_filled_eV": -11.043, "imaginary_modes_counted_as_real_per_cm": ["44i"]}}, "mechanism": "associative: the centre takes a new group, and the bond breaks afterwards", "lowest_path_found": [{"point": "the reactants' complex", "molecules": "Si₃H₁₀N₂O₂ + F⁻ + 3 H₂O", "free_energy_at_25_C_kJ_per_mol": {"ωB97M-V": 22.0, "PBE0-D3(BJ)": 16.6, "r²SCAN-D4": 11.6, "LC-ωPBE-D3(BJ)": 26.2, "ωB97M-V in C-PCM": 16.9}, "energy_without_thermal_terms_by_ωB97M-V_kJ_per_mol": -60.0, "centre": "Si2", "centre's_charge": 1.83, "centre's_neighbours": [{"atoms": "Si2–N6", "group": "NH(Si), which leaves", "length_ang": 1.714, "bond_order": 0.77, "charge": -1.2, "hydrogen_bonds_accepted": 0}, {"atoms": "Si2–O1", "group": "OH", "length_ang": 1.641, "bond_order": 0.76, "charge": -0.94, "hydrogen_bonds_accepted": 0, "angle_from_the_leaving_atom": 109}, {"atoms": "Si2–O3", "group": "OH", "length_ang": 1.636, "bond_order": 0.78, "charge": -0.95, "hydrogen_bonds_accepted": 0, "angle_from_the_leaving_atom": 109}, {"atoms": "Si2–N4", "group": "NH(Si)", "length_ang": 1.735, "bond_order": 0.71, "charge": -1.2, "hydrogen_bonds_accepted": 1, "angle_from_the_leaving_atom": 108}]}, {"point": "saddle 1", "what": "Between the two ends of its descents, Si2–F8 forms.", "unstable_mode_per_cm": "101i", "that_mode_mostly_changes": ["Si2–F8"], "free_energy_at_25_C_kJ_per_mol": {"ωB97M-V": 45.5, "PBE0-D3(BJ)": 53.7, "r²SCAN-D4": 42.1, "LC-ωPBE-D3(BJ)": 55.5, "ωB97M-V in C-PCM": 46.5}, "energy_without_thermal_terms_by_ωB97M-V_kJ_per_mol": -36.2, "centre": "Si2", "centre's_charge": 1.82, "centre's_neighbours": [{"atoms": "Si2–N6", "group": "NH(Si), which leaves", "length_ang": 1.717, "bond_order": 0.76, "charge": -1.19, "hydrogen_bonds_accepted": 0}, {"atoms": "Si2–O1", "group": "OH", "length_ang": 1.685, "bond_order": 0.67, "charge": -0.93, "hydrogen_bonds_accepted": 0, "angle_from_the_leaving_atom": 97}, {"atoms": "Si2–O3", "group": "OH", "length_ang": 1.657, "bond_order": 0.74, "charge": -0.92, "hydrogen_bonds_accepted": 0, "angle_from_the_leaving_atom": 118}, {"atoms": "Si2–N4", "group": "NH(Si)", "length_ang": 1.743, "bond_order": 0.72, "charge": -1.17, "hydrogen_bonds_accepted": 1, "angle_from_the_leaving_atom": 119}, {"atoms": "Si2–F8", "group": "F", "length_ang": 2.328, "bond_order": 0.16, "charge": -0.66, "hydrogen_bonds_accepted": 2, "angle_from_the_leaving_atom": 81}]}, {"point": "intermediate 1", "what": "an adduct", "molecules": "Si₃H₁₀N₂O₂F⁻ + 3 H₂O", "free_energy_at_25_C_kJ_per_mol": {"ωB97M-V": 30.7, "PBE0-D3(BJ)": 36.3, "r²SCAN-D4": 25.3, "LC-ωPBE-D3(BJ)": 41.0, "ωB97M-V in C-PCM": 27.4}, "energy_without_thermal_terms_by_ωB97M-V_kJ_per_mol": -59.7, "centre": "Si2", "centre's_charge": 1.81, "centre's_neighbours": [{"atoms": "Si2–N6", "group": "NH(Si), which leaves", "length_ang": 1.744, "bond_order": 0.74, "charge": -1.18, "hydrogen_bonds_accepted": 0}, {"atoms": "Si2–O1", "group": "OH", "length_ang": 1.704, "bond_order": 0.65, "charge": -0.88, "hydrogen_bonds_accepted": 1, "angle_from_the_leaving_atom": 120}, {"atoms": "Si2–O3", "group": "OH", "length_ang": 1.772, "bond_order": 0.56, "charge": -0.92, "hydrogen_bonds_accepted": 1, "angle_from_the_leaving_atom": 95}, {"atoms": "Si2–N4", "group": "NH(Si)", "length_ang": 1.766, "bond_order": 0.69, "charge": -1.17, "hydrogen_bonds_accepted": 1, "angle_from_the_leaving_atom": 121}, {"atoms": "Si2–F8", "group": "F", "length_ang": 1.767, "bond_order": 0.42, "charge": -0.64, "hydrogen_bonds_accepted": 0, "angle_from_the_leaving_atom": 88}]}, {"point": "saddle 2", "what": "Between the two ends of its descents, H26 moves from O9 to N6.", "unstable_mode_per_cm": "950i", "that_mode_mostly_changes": ["O9–H26", "N6–H26"], "free_energy_at_25_C_kJ_per_mol": {"ωB97M-V": 57.9, "PBE0-D3(BJ)": 56.2, "r²SCAN-D4": 42.7, "LC-ωPBE-D3(BJ)": 62.4, "ωB97M-V in C-PCM": 55.6}, "energy_without_thermal_terms_by_ωB97M-V_kJ_per_mol": -16.2, "note": "By ωB97M-V, with the thermal terms, it lies under a neighbouring minimum, and so is no barrier from that side.", "centre": "Si2", "centre's_charge": 1.83, "centre's_neighbours": [{"atoms": "Si2–N6", "group": "NH₂(Si), which leaves", "length_ang": 1.905, "bond_order": 0.5, "charge": -1.04, "hydrogen_bonds_accepted": 0}, {"atoms": "Si2–O1", "group": "OH", "length_ang": 1.695, "bond_order": 0.65, "charge": -0.88, "hydrogen_bonds_accepted": 1, "angle_from_the_leaving_atom": 88}, {"atoms": "Si2–O3", "group": "OH", "length_ang": 1.686, "bond_order": 0.69, "charge": -0.92, "hydrogen_bonds_accepted": 0, "angle_from_the_leaving_atom": 90}, {"atoms": "Si2–N4", "group": "NH(Si)", "length_ang": 1.732, "bond_order": 0.75, "charge": -1.18, "hydrogen_bonds_accepted": 0, "angle_from_the_leaving_atom": 93}, {"atoms": "Si2–F8", "group": "F", "length_ang": 1.759, "bond_order": 0.46, "charge": -0.65, "hydrogen_bonds_accepted": 0, "angle_from_the_leaving_atom": 177}], "other_changing_bonds": [{"atoms": "N6–H26", "length_ang": 1.242, "bond_order": 0.48}, {"atoms": "O9–H26", "length_ang": 1.287, "bond_order": 0.37}]}, {"point": "intermediate 2", "what": "an adduct", "molecules": "Si₃H₁₁N₂O₂F + OH⁻ + 2 H₂O", "free_energy_at_25_C_kJ_per_mol": {"ωB97M-V": 59.0, "PBE0-D3(BJ)": 59.7, "r²SCAN-D4": 46.9, "LC-ωPBE-D3(BJ)": 65.6, "ωB97M-V in C-PCM": 55.3}, "energy_without_thermal_terms_by_ωB97M-V_kJ_per_mol": -22.8, "centre": "Si2", "centre's_charge": 1.84, "centre's_neighbours": [{"atoms": "Si2–N6", "group": "NH₂(Si), which leaves", "length_ang": 2.017, "bond_order": 0.4, "charge": -0.95, "hydrogen_bonds_accepted": 0}, {"atoms": "Si2–O1", "group": "OH", "length_ang": 1.649, "bond_order": 0.76, "charge": -0.96, "hydrogen_bonds_accepted": 0, "angle_from_the_leaving_atom": 92}, {"atoms": "Si2–O3", "group": "OH", "length_ang": 1.687, "bond_order": 0.68, "charge": -0.91, "hydrogen_bonds_accepted": 0, "angle_from_the_leaving_atom": 84}, {"atoms": "Si2–N4", "group": "NH(Si)", "length_ang": 1.736, "bond_order": 0.73, "charge": -1.19, "hydrogen_bonds_accepted": 0, "angle_from_the_leaving_atom": 90}, {"atoms": "Si2–F8", "group": "F", "length_ang": 1.727, "bond_order": 0.47, "charge": -0.64, "hydrogen_bonds_accepted": 0, "angle_from_the_leaving_atom": 174}]}, {"point": "saddle 3", "what": "Between the two ends of its descents, Si2–N6 breaks and H12 moves from O1 to O10.", "unstable_mode_per_cm": "805i", "that_mode_mostly_changes": ["O10–H12", "O1–H12"], "free_energy_at_25_C_kJ_per_mol": {"ωB97M-V": 64.8, "PBE0-D3(BJ)": 64.1, "r²SCAN-D4": 50.5, "LC-ωPBE-D3(BJ)": 70.8, "ωB97M-V in C-PCM": 67.5}, "energy_without_thermal_terms_by_ωB97M-V_kJ_per_mol": -12.7, "centre": "Si2", "centre's_charge": 1.82, "centre's_neighbours": [{"atoms": "Si2–N6", "group": "NH₂(Si), which leaves", "length_ang": 2.122, "bond_order": 0.33, "charge": -0.94, "hydrogen_bonds_accepted": 0}, {"atoms": "Si2–O1", "group": "OH", "length_ang": 1.615, "bond_order": 0.88, "charge": -1.05, "hydrogen_bonds_accepted": 0, "angle_from_the_leaving_atom": 90}, {"atoms": "Si2–O3", "group": "OH", "length_ang": 1.697, "bond_order": 0.64, "charge": -0.88, "hydrogen_bonds_accepted": 1, "angle_from_the_leaving_atom": 83}, {"atoms": "Si2–N4", "group": "NH(Si)", "length_ang": 1.738, "bond_order": 0.73, "charge": -1.19, "hydrogen_bonds_accepted": 0, "angle_from_the_leaving_atom": 88}, {"atoms": "Si2–F8", "group": "F", "length_ang": 1.725, "bond_order": 0.48, "charge": -0.64, "hydrogen_bonds_accepted": 0, "angle_from_the_leaving_atom": 173}], "other_changing_bonds": [{"atoms": "O1–H12", "length_ang": 1.202, "bond_order": 0.43}, {"atoms": "O10–H12", "length_ang": 1.217, "bond_order": 0.43}]}, {"point": "the products' complex", "molecules": "Si₂H₅NO₂F⁻ + SiH₅N + 3 H₂O", "free_energy_at_25_C_kJ_per_mol": {"ωB97M-V": 5.9, "PBE0-D3(BJ)": 2.2, "r²SCAN-D4": -6.1, "LC-ωPBE-D3(BJ)": 15.5, "ωB97M-V in C-PCM": 0.9}, "energy_without_thermal_terms_by_ωB97M-V_kJ_per_mol": -66.4, "centre": "Si2", "centre's_charge": 1.88, "centre's_neighbours": [{"atoms": "Si2–N6", "group": "NH₂(Si), which leaves", "length_ang": 3.644, "bond_order": 0, "charge": -1.01, "hydrogen_bonds_accepted": 1}, {"atoms": "Si2–O1", "group": "O", "length_ang": 1.583, "bond_order": 0.96, "charge": -1.08, "hydrogen_bonds_accepted": 2}, {"atoms": "Si2–O3", "group": "OH", "length_ang": 1.647, "bond_order": 0.74, "charge": -0.95, "hydrogen_bonds_accepted": 0}, {"atoms": "Si2–N4", "group": "NH(Si)", "length_ang": 1.72, "bond_order": 0.73, "charge": -1.22, "hydrogen_bonds_accepted": 0}, {"atoms": "Si2–F8", "group": "F", "length_ang": 1.639, "bond_order": 0.58, "charge": -0.61, "hydrogen_bonds_accepted": 0}]}], "barrier": {"at_25_C_kJ_per_mol": {"ωB97M-V": 64.8, "PBE0-D3(BJ)": 64.1, "r²SCAN-D4": 50.5, "LC-ωPBE-D3(BJ)": 70.8, "ωB97M-V in C-PCM": 67.5}, "range_over_the_methods_kJ_per_mol": 20.3, "that_range_as_percent_of_ωB97M-V's_barrier": 31, "by_ωB97M-V_it_runs": "from the separate reactants to saddle 3", "its_parts_by_ωB97M-V_kJ_per_mol": {"energy_in_a_vacuum": -33.4, "the_continuum": 20.7, "zero_point_energy": 10.6, "thermal_enthalpy": -8.1, "minus_T_times_entropy": 75.0}, "the_same_rise_by_the_structures'_B3LYP-D4_kJ_per_mol": 78.2}, "rates": [{"celsius": 25, "barrier_by_ωB97M-V_kJ_per_mol": 64.8, "log10_of_the_rate_per_second_with_1_mol_per_L_of_etchant": {"ωB97M-V": 1.4, "PBE0-D3(BJ)": 1.6, "r²SCAN-D4": 3.9, "LC-ωPBE-D3(BJ)": 0.4, "ωB97M-V in C-PCM": 1.0}, "log10_of_the_dilute_rate_constant_from_the_separate_reactants_by_ωB97M-V_L_per_mol_s": 1.4}, {"celsius": 80, "barrier_by_ωB97M-V_kJ_per_mol": 77.9, "log10_of_the_rate_per_second_with_1_mol_per_L_of_etchant": {"ωB97M-V": 1.3, "PBE0-D3(BJ)": 1.4, "r²SCAN-D4": 3.5, "LC-ωPBE-D3(BJ)": 0.5, "ωB97M-V in C-PCM": 0.9}}], "net_reaction": {"about": "That bond's reaction with the neutral reagent, between separate molecules in the continuum with no explicit water, each at 1 mol/L but for water, which is pure. Against eight measured equilibria, ωB97M-V's net reactions are 28 kJ/mol (109%) too favourable for the four in which HF replaces a borate's OH, and 6 (47%) off on average for the rest. Against the NBS tables (Wagman et al., J. Phys. Chem. Ref. Data 11, Suppl. 2, 1982), ωB97M-V in SMD hydrates a lone HF 14 kJ/mol (43%) too weakly, and a water 4 kJ/mol (16%) too strongly, which by itself makes the side with HF too high.", "smiles": "F + O[Si](O)(N[SiH3])N[SiH3] >> N[SiH3] + O[Si](O)(F)N[SiH3]", "free_energy_at_25_C_kJ_per_mol": {"ωB97M-V": -71.8, "PBE0-D3(BJ)": -67.1, "r²SCAN-D4": -76.9, "LC-ωPBE-D3(BJ)": -65.3, "CCSD(T)": -71.8, "ωB97M-V in C-PCM": -73.4}, "energy_without_thermal_terms_by_ωB97M-V_kJ_per_mol": -66.3}, "other_saddles_or_held_points": {"about": "These are the structures' own B3LYP-D4 energies, with no thermal terms, above the reactants' complex. None is on the paths above.", "list": [{"between": ["the products' complex", "an adduct"], "is_a_saddle": true, "energy_kJ_per_mol": 48.9, "changing_bonds_ang": ["Si–N 2.40"]}, {"between": ["intermediate 1", "an adduct"], "is_a_saddle": true, "energy_kJ_per_mol": 80.1, "changing_bonds_ang": ["N–H 1.21", "O–H 1.32", "O–H 1.64"]}, {"between": ["the products' complex", "intermediate 1"], "is_a_saddle": true, "energy_kJ_per_mol": 90.9, "changing_bonds_ang": ["Si–N 1.98", "N–H 1.23", "O–H 1.30"]}]}, "starts_in_the_search": 9817, "series": ["Si(OH)–NHSiH₃, with OH or NHSiH₃ on the centre, in which what changes is the number of NHSiH₃ groups on the centre", "Si(NHSiH₃)(OH)₂–NHSiH₃ with each etchant"], "structures_ang": {"the separate cluster": ["O 1.106 1.674 -1.715", "Si 0.167 0.816 -0.665", "O -0.962 1.800 0.033", "N 0.983 0.200 0.704", "Si 0.586 0.372 2.384", "N -0.464 -0.460 -1.607", "Si -0.858 -2.058 -1.063", "H 1.444 2.533 -1.421", "H -1.684 2.144 -0.513", "H 1.817 -0.357 0.514", "H -0.804 -0.066 2.664", "H 0.715 1.774 2.861", "H 1.528 -0.479 3.150", "H -0.614 -0.278 -2.601", "H -1.700 -2.701 -2.101", "H 0.344 -2.906 -0.843", "H -1.604 -2.008 0.219"], "the reactants' complex": ["O -0.786 1.475 -0.647", "Si -1.279 -0.004 -0.132", "O -1.455 -1.040 -1.386", "N -0.115 -0.611 1.001", "Si 0.828 0.269 2.168", "N -2.779 0.148 0.683", "Si -3.123 -0.197 2.342", "F 0.502 -1.136 -3.020", "O 0.976 1.424 -2.690", "O 3.337 0.985 -1.227", "O 2.105 -1.449 -0.976", "H -0.123 1.508 -1.392", "H -0.705 -1.105 -2.057", "H -0.214 -1.609 1.209", "H 0.685 -0.357 3.507", "H 0.358 1.672 2.221", "H 2.274 0.273 1.824", "H -3.577 0.461 0.127", "H -4.548 0.136 2.587", "H -2.900 -1.626 2.688", "H -2.277 0.604 3.266", "H 1.852 1.408 -2.244", "H 1.465 -1.242 -0.266", "H 4.144 0.884 -1.753", "H 1.548 -1.403 -1.801", "H 0.817 0.470 -2.924", "H 2.990 0.064 -1.105"], "saddle 1": ["O -1.819 1.551 1.170", "Si -0.436 0.648 0.835", "O 0.362 0.772 2.282", "N -1.102 -0.928 0.503", "Si -0.313 -2.463 0.719", "N 0.128 1.606 -0.473", "Si -0.600 3.008 -1.159", "F 1.433 -0.598 0.226", "O -1.380 -0.896 -2.396", "O 2.935 -0.512 2.291", "O 1.491 -0.911 -2.416", "H -2.290 1.341 1.987", "H 1.232 0.337 2.377", "H -2.104 -0.966 0.704", "H -1.430 -3.422 0.972", "H 0.579 -2.552 1.900", "H 0.390 -2.974 -0.480", "H 0.956 1.257 -0.949", "H -1.959 2.758 -1.712", "H -0.725 4.134 -0.196", "H 0.271 3.454 -2.278", "H -1.731 -0.031 -2.656", "H -1.325 -0.854 -1.410", "H 2.474 -0.663 1.419", "H 2.892 -1.364 2.749", "H 1.546 -0.830 -1.433", "H 0.525 -0.902 -2.576"], "intermediate 1": ["O 0.919 -0.735 1.344", "Si 0.153 0.555 0.537", "O 1.735 1.305 0.265", "N -0.192 0.378 -1.186", "Si -1.756 0.042 -1.848", "N -0.483 1.892 1.458", "Si -2.019 1.990 2.228", "F -1.365 -0.298 0.841", "O 1.279 -2.047 -1.895", "O 3.462 -0.396 -1.062", "O 0.557 -3.289 0.523", "H 1.879 -0.623 1.397", "H 1.699 2.165 -0.176", "H 0.424 0.908 -1.802", "H -2.169 -1.370 -1.654", "H -1.662 0.276 -3.317", "H -2.848 0.911 -1.338", "H 0.142 2.681 1.611", "H -2.087 3.319 2.900", "H -3.174 1.915 1.296", "H -2.244 0.963 3.281", "H 0.750 -1.239 -1.695", "H 1.063 -2.636 -1.138", "H 2.888 0.259 -0.595", "H 2.819 -1.059 -1.393", "H -0.388 -3.502 0.532", "H 0.617 -2.367 0.886"], "saddle 2": ["O 1.540 0.306 -1.399", "Si 1.377 -0.047 0.251", "O 2.383 0.761 1.335", "N 0.234 -1.220 0.817", "Si 0.491 -2.912 1.008", "N 0.126 1.386 0.360", "Si 0.515 2.898 -0.468", "F 2.571 -1.328 0.086", "O -2.149 0.659 -0.470", "O -3.147 -0.993 1.343", "O -0.934 -0.199 -2.725", "H 2.217 -0.228 -1.839", "H 3.194 0.271 1.531", "H -0.708 -0.904 1.035", "H 0.833 -3.619 -0.255", "H -0.788 -3.492 1.503", "H 1.544 -3.254 2.001", "H -0.034 1.580 1.354", "H 1.965 3.199 -0.467", "H -0.191 3.998 0.237", "H 0.019 2.836 -1.860", "H -2.694 1.452 -0.577", "H -1.487 0.106 -1.955", "H -2.802 -0.369 0.634", "H -3.058 -1.878 0.961", "H -0.995 1.039 -0.047", "H -0.024 -0.049 -2.395"], "intermediate 2": ["O 0.359 1.044 -1.587", "Si 1.103 -0.110 -0.675", "O 1.191 -1.672 -1.305", "N 1.670 0.259 0.925", "Si 3.256 0.790 1.346", "N -0.646 -0.751 0.097", "Si -0.653 -2.348 0.903", "F 2.655 0.281 -1.323", "O -2.742 -0.573 -2.042", "O -2.109 1.776 -1.178", "O -1.828 1.680 1.392", "H -0.603 1.325 -1.426", "H 2.020 -1.851 -1.770", "H -2.352 2.586 -1.647", "H 3.645 2.087 0.730", "H 4.321 -0.192 1.012", "H 3.270 0.979 2.823", "H -1.025 -0.011 0.715", "H -1.730 -2.338 1.923", "H 0.643 -2.586 1.567", "H -0.943 -3.382 -0.110", "H -3.586 -0.833 -1.645", "H -1.964 1.824 0.392", "H -1.325 -0.793 -0.685", "H -2.598 0.395 -1.758", "H 1.022 0.204 1.707", "H -1.050 2.208 1.620"], "saddle 3": ["O 0.686 1.753 -0.686", "Si 1.144 0.427 0.114", "O 1.067 -1.058 -0.703", "N 1.453 0.413 1.824", "Si 3.004 0.491 2.574", "N -0.884 -0.012 0.555", "Si -1.326 -1.712 0.860", "F 2.835 0.575 -0.197", "O -2.792 0.087 -2.586", "O -1.555 2.133 -1.513", "O -0.399 -1.257 -3.093", "H -0.435 1.953 -1.072", "H 1.937 -1.372 -0.991", "H -2.047 2.670 -0.876", "H 3.750 1.747 2.299", "H 3.899 -0.640 2.213", "H 2.774 0.426 4.044", "H -1.163 0.592 1.335", "H -2.605 -1.742 1.613", "H -0.276 -2.347 1.683", "H -1.508 -2.400 -0.431", "H -2.376 0.895 -2.145", "H -1.261 -0.817 -2.915", "H -1.403 0.371 -0.248", "H -3.289 -0.358 -1.884", "H 0.674 0.361 2.476", "H 0.095 -1.178 -2.249"], "the products' complex": ["O 0.847 -0.110 -1.378", "Si 1.485 -1.016 -0.248", "O 0.523 -2.179 0.411", "N 2.162 -0.029 0.988", "Si 2.257 1.695 1.003", "N -1.714 -0.938 1.494", "Si -1.378 -0.282 3.070", "F 2.688 -1.946 -0.860", "O 0.137 -0.944 -3.754", "O -1.455 1.037 -0.827", "O -2.302 0.414 -3.430", "H -0.548 0.633 -1.012", "H -0.303 -1.810 0.838", "H 0.462 -0.640 -2.847", "H 3.070 2.222 -0.126", "H 2.899 2.105 2.279", "H 0.927 2.354 0.917", "H -1.823 -0.243 0.743", "H -0.948 -1.389 3.959", "H -2.539 0.395 3.714", "H -0.285 0.705 2.924", "H -1.279 1.957 -0.579", "H -2.117 0.723 -2.516", "H -2.490 -1.602 1.441", "H 0.748 -0.542 -4.390", "H 2.458 -0.494 1.846", "H -1.480 -0.074 -3.662"]}, "run_times": ["search by a learned potential (OrbMol-v2) plus a model of solvation (27 atoms): 859 s on 32 vCPUs (AMD EPYC).", "convergence of saddles, with the descents to their ends, by B3LYP-D4 in C-PCM water, in PySCF, 7 runs (27 atoms): 481 to 1,233 s each on 8 vCPUs (AMD EPYC, Intel Xeon).", "relaxation of the lowest candidates by B3LYP-D4 in C-PCM water, in PySCF, 5 runs (17 to 27 atoms): 159 to 540 s each on 8 vCPUs (AMD EPYC, Intel Xeon).", "vibrations by B3LYP-D4 in C-PCM water, in PySCF, 8 runs (17 to 27 atoms): 153 to 894 s each on 16 vCPUs (AMD EPYC, Intel Xeon).", "search by a learned potential (OrbMol-v2) plus a model of solvation, 3 runs (10 to 17 atoms): 90 to 182 s each on 16 vCPUs (AMD EPYC, Intel Xeon).", "relaxation of the lowest candidates by B3LYP-D4 in C-PCM water, in PySCF, 4 runs (2 to 12 atoms): 12 to 185 s each on 4 vCPUs (AMD EPYC, Intel Xeon).", "vibrations by B3LYP-D4 in C-PCM water, in PySCF, 4 runs (2 to 12 atoms): 7 to 370 s each on 4 vCPUs (AMD EPYC, Intel Xeon).", "search by a learned potential (OrbMol-v2) plus a model of solvation, 2 runs (2 to 7 atoms): 11 to 22 s each on 4 vCPUs (AMD EPYC).", "def2-TZVPD single points in PySCF, in four functionals in SMD water, and in ωB97M-V also in C-PCM and a vacuum, 12 runs (2 to 27 atoms): 11 to 980 s each on 4 vCPUs (AMD EPYC, Intel Xeon)."]}